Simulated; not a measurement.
{"formula": "C18H14ClNO4", "space_group": "P-1", "property": "orbital make-up of the electronic states", "method": {"name": "r²SCAN+rVV10, with Löwdin's projections of the states", "program": "our DFT code", "known_error": "In our tests on 61 crystals, our DFT code and VASP agreed within 0.05 eV on a centre and 1 point on a share nine times in ten, but another choice of orbitals often changes a share by 10 to 60% of itself, and typically moves a centre by 0.1 eV, or by 0.3 for an early metal's d and 0.7 for a metal's p."}, "notes": ["Our DFT code projects the states on free atoms' orbitals, made orthogonal by Löwdin's method, and our own script averages over energy, so counts and shares are approximate.", "A shell's centre is the mean energy of the middle 80% of its filled states, over all its element's atoms, and its marks are the means around their 10% and 90% points. Its count includes its share of the bonds, so a formally empty shell has one too.", "Energies are from the valence-band top, and states are counted down to −12 eV. A shell may have gaps between its marks, so its centre is a mean and needn't be a level. Weight in a distant band can pull a mark far out, and the centre too.", "The shares of the highest filled and the lowest empty state are means over any states that are degenerate with them. Those within 0.3 eV can differ, since a flatter band nearby can outweigh that state.", "The rest of the states lies in shells that aren't named, such as most elements' outer s, or in no orbital, as between the atoms.", "The remaining notes are on the crystal's structure and ground state.", "In a crystal of molecules, the gap in r²SCAN+rVV10 was typically 35 to 45% narrower than by G₀W₀ in our tests."], "caution": "Some of these results are doubtful; see the notes after them.", "values": {"filled_shells": {"C 2p": {"electrons_per_atom": 2.7, "centre_eV": -4.98, "lower_mark_eV": -9.3, "upper_mark_eV": -1.0}, "H 1s": {"electrons_per_atom": 0.7, "centre_eV": -5.66, "lower_mark_eV": -9.7, "upper_mark_eV": -3.1}, "O 2p": {"electrons_per_atom": 4.5, "centre_eV": -4.19, "lower_mark_eV": -8.2, "upper_mark_eV": -1.0}, "N 2p": {"electrons_per_atom": 3.3, "centre_eV": -6.3, "lower_mark_eV": -11.0, "upper_mark_eV": -1.2}, "Cl 3p": {"electrons_per_atom": 5.2, "centre_eV": -2.64, "lower_mark_eV": -6.0, "upper_mark_eV": -1.8}}, "shares_within_0.3_eV_of_the_valence_band_top_percent": {"C 2p": 74, "O 2p": 17, "N 2p": 5, "Cl 3p": 3, "H 1s": 1, "the rest": 1}, "shares_within_0.3_eV_of_the_conduction_band_bottom_percent": {"C 2p": 60, "O 2p": 31, "H 1s": 2, "Cl 3p": 1, "the rest": 6}, "shares_of_the_highest_filled_state_percent": {"C 2p": 72, "O 2p": 21, "Cl 3p": 4, "H 1s": 1, "the rest": 1}, "shares_of_the_lowest_empty_state_percent": {"C 2p": 59, "O 2p": 32, "H 1s": 2, "Cl 3p": 1, "the rest": 6}}, "structure": {"cell": {"a": 7.749, "b": 8.865, "c": 12.137, "alpha": 110.44, "beta": 96.5, "gamma": 104.45}, "sites": [["C", "2i", 0.0037, 0.1257, 0.2281], ["C", "2i", 0.025, 0.8587, 0.2049], ["C", "2i", 0.073, 0.7122, 0.1663], ["C", "2i", 0.0779, 0.9867, 0.1631], ["C", "2i", 0.1322, 0.9654, 0.7161], ["C", "2i", 0.1488, 0.2866, 0.325], ["C", "2i", 0.1783, 0.6955, 0.0794], ["C", "2i", 0.1825, 0.9686, 0.0769], ["C", "2i", 0.2314, 0.8206, 0.0347], ["C", "2i", 0.263, 0.2014, 0.4978], ["C", "2i", 0.2683, 0.3664, 0.254], ["C", "2i", 0.2862, 0.2581, 0.4061], ["C", "2i", 0.389, 0.7054, 0.5532], ["C", "2i", 0.4049, 0.5761, 0.7605], ["C", "2i", 0.4143, 0.188, 0.563], ["C", "2i", 0.4147, 0.7657, 0.4626], ["C", "2i", 0.4393, 0.5074, 0.8543], ["C", "2i", 0.4586, 0.3045, 0.3814], ["H", "2i", 0.0325, 0.5914, 0.6609], ["H", "2i", 0.0298, 0.6138, 0.1999], ["H", "2i", 0.0652, 0.8295, 0.8319], ["H", "2i", 0.1474, 0.8896, 0.6278], ["H", "2i", 0.1306, 0.1703, 0.5201], ["H", "2i", 0.2165, 0.5811, 0.0464], ["H", "2i", 0.2234, 0.0653, 0.0413], ["H", "2i", 0.2545, 0.6629, 0.5681], ["H", "2i", 0.3109, 0.8034, 0.9659], ["H", "2i", 0.2976, 0.7743, 0.4098], ["H", "2i", 0.3088, 0.4617, 0.8755], ["H", "2i", 0.4003, 0.1435, 0.635], ["H", "2i", 0.4636, 0.3941, 0.065], ["H", "2i", 0.499, 0.4052, 0.8227], ["O", "2i", 0.0622, 0.3969, 0.3926], ["O", "2i", 0.0805, 0.104, 0.711], ["O", "2i", 0.2114, 0.4141, 0.1798], ["O", "2i", 0.2553, 0.5864, 0.7275], ["N", "2i", 0.4487, 0.3679, 0.2882], ["Cl", "2i", 0.3614, 0.0437, 0.814]], "relaxed_in": "r²SCAN+rVV10", "starting_structure": "a measured one from the Crystallography Open Database"}, "ground_state": {"method": "r²SCAN+rVV10", "program": "our DFT code", "energy_above_hull_meV_per_atom": 253, "magnetic_order": "none"}, "notes_on_the_results": {"notes": ["What a shell has below the lowest energy that is counted, as in the 2s bands of N, O and F, is left out, so its count can be short. That limit may run through a band here, so the marks and centres of N 2p may depend on it.", "The remaining notes are on the crystal's structure and ground state.", "Its volume ends 6% smaller than in the measured structure from which it began. The calculation leaves out thermal and zero-point expansion."]}, "run_times": {"this_property": ["Our DFT code, r²SCAN+rVV10 single point with density of states (76 atoms, 48 k-points, 280-point k-mesh for the density of states): 3.0 min on 16 vCPUs (AMD EPYC)."]}}